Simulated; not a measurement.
{"formula": "Ca2AgAl7", "space_group": "P4mm", "property": "optical response and colour of a metal", "method": {"name": "r²SCAN", "program": "dft", "known_error": "In our tests on 21 metals, its reflectance near 633 nm missed the measured one by 4 percentage points in the median, but by 19 to 28 in copper, TiN and AuAl₂, and in an earlier test by 38 in VN."}, "notes": ["The spectrum is that of independent particles, without local fields or spin–orbit coupling. The free electrons' damping isn't calculated, but taken as 0.1 eV. The transitions between bands are smeared by 0.1 eV, and their lifetimes, which would smooth peaks and dips, are left out.", "A reflectance is a flat surface's at normal incidence, and the colour is that of its mirror reflection in daylight. They and ε are means over polarisations. The film is free-standing and has that mean ε, and the sunlight is AM1.5G. The sphere is far smaller than the wavelength, and a value for a range is a mean over photon energy.", "The lowest plasmon is taken as the first energy at which ε₁ rises through zero with an ε₂ under 2, or under 5 if that zero is sharp. The strongest peak of energy loss can lie far higher. Over 8 eV ε₁ often grazes zero, so the plasmon can be many eV wide, and another zero could have counted. Its energy hasn't been tested against measurement."], "caution": "The crystal's structure or ground state is in some doubt; see the notes after the results.", "structure": {"cell": {"a": 4.211, "c": 11.619}, "sites": [["Ca", "1a", 0, 0, 0], ["Ca", "1b", 0.5, 0.5, 0.4951], ["Ag", "1a", 0, 0, 0.3855], ["Al", "1a", 0, 0, 0.6051], ["Al", "1b", 0.5, 0.5, 0.1085], ["Al", "1b", 0.5, 0.5, 0.8872], ["Al", "2c", 0.5, 0, 0.2482], ["Al", "2c", 0.5, 0, 0.7474]], "relaxed_in": "r²SCAN", "starting_structure": "a guess, made by putting other elements into another crystal's structure, and relaxing or resizing it with learned potentials"}, "values": {"unscreened_plasma_energy_of_free_electrons_eV": 4.19, "least_unscreened_plasma_energy_over_polarisations_eV": 1.3, "polarisation_of_plasmon_and_onset": "across c", "lowest_plasmon_eV": 13.08, "interband_onset_eV": null, "reflectance_percent": {"450 nm": 64, "550 nm": 61, "633 nm": 61, "650 nm": 61}, "permittivity_at_633_nm": {"ε1": 2.9, "ε2": 35}, "interband_ε2": {"0.5 eV": 34, "0.75 eV": 37, "1 eV": 34, "1.25 eV": 22, "1.5 eV": 25, "2 eV": 34, "3 eV": 21, "5 eV": 3.8}, "colour_CIELAB": {"L*": 83, "a*": 2, "b*": -2, "C*": 3}, "sunlight_absorbed_by_an_opaque_piece_percent": 39, "daylight_through_a_10_nm_film_percent": 14, "width_of_hyperbolic_range_eV": 0.19, "absorption_of_a_small_sphere_in_water_um2_per_um3": {"400 to 700 nm": 9.3, "700 to 1350 nm": 4.6}, "mean_interband_ε2_from_800_to_2500_nm": 30}, "ground_state": {"method": "r²SCAN", "program": "dft", "energy_above_hull_meV_per_atom": 0, "magnetic_order": "none"}, "notes_on_the_results": {"notes": ["The free electrons' plasma energy is 4.19 eV (5.0 across c and 1.3 along c). The plasmon is given for light polarised across c, where the crystal conducts best. That polarisation's ε₁ first rises through zero at 1.28 eV, but with an ε₂ of 21 that is too damped to count as a plasmon. The lowest zero that is sharp, or has little loss, is the plasmon at 13.08 eV.", "Up to 8 eV, the mean ε₂ of the transitions between bands has a local peak of 36 at 1.9 eV. For light polarised across c, the ε₂ of the transitions between bands is already over 1 at 0.3 eV, the lowest energy that is looked at, so no onset is given. A clear window, in which it stays under 1 just above the plasmon, is looked for only where the plasmon lies under 5 eV.", "Between 0.5 and 5 eV, a small sphere of it in water absorbs with its most prominent peak at 1.48 eV, where its cross-section for each volume is 5.5 μm² per μm³ and ε is 5.0 + 20i for the polarisation that absorbs most. By 5 eV that cross-section has risen further, to 94. The sphere's plasmon needs ε₁ near −3.5 and a small ε₂.", "From 0.3 eV, the lowest energy that is looked at, to 0.49 eV the crystal is hyperbolic: ε₁ is negative for one polarisation and positive for another, and in both larger in size than ε₂. The loss matters least at 0.32 eV, where ε is −191 + 114i across c and 33 + 20i along c. Its upper end is set by the negative ε₁, and just beyond it ε is −63 + 63i across c.", "The remaining notes are on the crystal's structure and ground state.", "Learned potentials relaxed some other structures of this formula and put them higher, and DFT didn't calculate them, so one may still be lower."]}, "run_times": {"this_property": ["r²SCAN single point with independent-particle optics (10 atoms, 300 k-points, 75-point k-mesh for the optics, 101 bands, k·p interpolation between the k-points): 59 s on 4 vCPUs (AMD EPYC)."]}}